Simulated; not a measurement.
{"formula": "Co2NiInN", "space_group": "P4/mmm", "property": "magnetocrystalline anisotropy and orbital moments", "method": {"name": "r²SCAN with spin–orbit coupling, in the projected form, by second variation, summed by tetrahedra, without the spins' canting", "program": "dft", "known_error": "On 20 ferromagnetic metals in our tests, given their measured structures and orders, it had the measured easy direction for 16 and the anisotropy constant within a factor of two for 10, but another order can reverse its sign. r²SCAN has no unique form for spins that can tilt. On 60 random magnets with small cells, in the DFT code but with smearing, older PAW data and coarser k-meshes, the spin–orbit part in its multicollinear form, which we trust less, differed from the projected form's by a median of 21%, and had the other sign for 6."}, "notes": ["The anisotropy field is 2K/M, the magnetic hardness is √(K/μ₀M²), and the bound on the energy product is for a coercivity as large as that field.", "The anisotropy is for 0 K, and includes the dipolar energy. We haven't tested the orbital moments against measurements.", "The remaining notes are on the crystal's structure and ground state.", "r²SCAN can give a metal moments that are too large, or that the real one lacks, and can choose the wrong order.", "r²SCAN puts the magnetic metals Cr, Fe and Co too low in energy beside many of their compounds, so this crystal's energy above the hull may be too high."], "values": {"anisotropy_constant_MJ_per_m3": 1.16, "anisotropy_energy_meV_per_magnetic_atom": 0.2, "easy_axis": "c", "direction_is_clear_of_the_k_point_error": true, "anisotropy_field_T": 6.3, "magnetic_hardness_parameter": 2.63, "bound_on_the_energy_product_kJ_per_m3": 42, "spin_magnetisation_T": 0.46, "orbital_moments_μB": {"spins along c": {"Co": 0.011, "Ni": 0.007, "In": -0.001, "N": 0.006}, "spins along a": {"Co": 0.038, "Ni": -0.011, "In": -0.002, "N": 0.003}}}, "structure": {"cell": {"a": 3.795, "c": 3.9}, "sites": [["Co", "2e", 0, 0.5, 0.5], ["Ni", "1a", 0, 0, 0], ["In", "1c", 0.5, 0.5, 0], ["N", "1b", 0, 0, 0.5]], "relaxed_in": "r²SCAN", "starting_structure": "a calculated one from the Alexandria database"}, "ground_state": {"method": "r²SCAN", "program": "dft", "energy_above_hull_meV_per_atom": 71, "magnetic_order": "ferromagnetic"}, "notes_on_the_results": {"notes": ["Spin–orbit coupling is added to the collinear state by second variation. In r²SCAN the spin moments within atomic spheres are Co 1.05, Ni 0.05, N 0.12 μB.", "The easy axis is c. Spins at right angles to it, along a, cost 0.203 meV per magnetic atom more, so K = 1.16 MJ/m³, to within about 0.04 from the k-points and how they are summed.", "In meV per magnetic atom, the energy along a less that along c is made of +0.227 from spin–orbit coupling in second variation with smearing, −0.014 from removing the smearing and −0.010 from the dipolar fields between the atoms (without a sample's shape). Half the change in each element's spin–orbit energy is Co +0.192, Ni +0.041, In −0.004, N +0.002. That splits what two elements cause together equally between them, and would add up to the first part if second order were exact.", "Orbital moments are means over a site's atoms, projected on orthogonalised (Löwdin) atomic orbitals, in second variation, and positive where parallel to the atom's spin.", "The dipolar part is summed over the spin density of the run without spin–orbit coupling. It leaves out each atom's field on itself, taking an atom to be all the points that lie nearest to it. With touching spheres as the atoms, it would be −0.009 meV per magnetic atom, in place of −0.010.", "In its projected form, r²SCAN sees the spin density only along the direction that is being tested, so a tilt of the spins away from that direction has no exchange field. Symmetry lets the spins cant when they lie along some of these directions. The projected form leaves out the energy of that canting, which can exceed the whole anisotropy, and reverse its sign.", "The finest k-mesh has 5,488 points. The directions' energies are summed on it by tetrahedra, which have no smearing but converge more slowly with the k-mesh. The density, the spin and orbital moments and the elements' shares have a Gaussian smearing of 0.1 eV. The PAW data and the cutoff, of 561 eV, are the defaults of the DFT code."]}, "run_times": {"this_property": ["r²SCAN single point (5 atoms, 686 k-points, spin-polarised): 18 s on 4 vCPUs (Intel Xeon).", "NumPy and SciPy, dipolar sum over the spin density: 3 s on 4 vCPUs (Intel Xeon).", "r²SCAN single point with force-theorem magnetic anisotropy, continued from the converged state (5 atoms, 686 k-points, 5,488-point k-mesh for the non-self-consistent bands, spin-polarised): 2.3 min on 4 vCPUs (Intel Xeon).", "Together these used 11 vCPU-minutes."]}}